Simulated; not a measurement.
{"formula": "AcSI", "space_group": "R-3m", "property": "relaxed structure and formation energy", "method": {"name": "r²SCAN+rVV10", "program": "our DFT code", "known_error": "On layered crystals in our tests, it missed measured formation enthalpies by 0.08 eV per atom and volumes by 1.9% on average."}, "notes": ["A learned potential took the relaxation's first steps, and DFT finished it. No distortion of lower symmetry was looked for, except any that an order of spins or orbitals brings, so the crystal may be unstable against one.", "The values with spin–orbit coupling rest on a further run, with no atom moved. All the others leave it out. In our tests on six compounds, our DFT code and VASP differed by 0.01 eV per atom on average in the coupling's effect on the formation energy.", "The hull is built from a list of measured and predicted phases of these elements, in the same method. Most of those were relaxed by a learned potential and then loosely by DFT, which in a few left the potential's cell as it was.", "The formation energy is relative to fcc Ac, orthorhombic S₈ and solid I₂.", "Actinium has no stable isotope, so this crystal is radioactive.", "The gap in r²SCAN+rVV10 is typically 20 to 30% too narrow, by our tests."], "structure": {"cell": {"a": 4.888, "c": 33.155}, "sites": [["Ac", "6c", 0, 0, 0.1098], ["S", "6c", 0, 0, 0.1995], ["I", "6c", 0, 0, 0.3821]], "relaxed_in": "r²SCAN+rVV10", "before_relaxation": {"source": "a guess, made by putting other elements into another crystal's structure, and relaxing or resizing it with learned potentials", "space_group": "R-3m", "cell": {"a": 4.895, "c": 34.751}, "sites": [["Ac", "6c", 0, 0, 0.1129], ["S", "6c", 0, 0, 0.1982], ["I", "6c", 0, 0, 0.387]]}}, "values": {"formation_energy_eV_per_atom": -2.252, "energy_above_hull_meV_per_atom": 20, "cohesive_energy_eV_per_atom": 5.04, "band_gap_eV": 3.36, "gap_is_direct": false, "least_direct_gap_eV": 3.58, "density_g_per_cm3": 5.61, "volume_Å3_per_atom": 38.11, "magnetic_order": "none", "formation_energy_with_spin_orbit_eV_per_atom": -2.239, "band_gap_with_spin_orbit_eV": 3.27, "least_direct_gap_with_spin_orbit_eV": 3.54, "dimensions_of_bonding": 2, "is_polar": false, "nearest_neighbours_Å": {"Ac–S": 2.93, "Ac–I": 3.47}, "neighbours": {"Ac": "4 S (3 at 2.93 and 1 at 2.97 Å) and 3 I at 3.47 Å", "S": "4 Ac (3 at 2.93 and 1 at 2.97 Å)", "I": "3 Ac at 3.47 Å"}, "lowest_mixture_of_other_formulas": [{"formula": "Ac2S3", "space_group": "Pnma", "share_of_atoms": 0.556, "formation_energy_eV_per_atom": -2.557, "structure_is_by_analogy": true}, {"formula": "AcI3", "space_group": "P6_3/m", "share_of_atoms": 0.444, "formation_energy_eV_per_atom": -1.845, "structure_is_by_analogy": true}], "energy_above_that_mixture_meV_per_atom": -11}, "repeats": [{"of": "relaxation and ground state", "report": ["VASP relaxed AcSI again in r²SCAN+rVV10, from our DFT code's structure but with its own starting spins, with VASP's own PAW files and energies of the elements. Our DFT code's values are in brackets.", "It has space group R-3m, with a = 4.890 Å (4.888 Å), c = 33.207 Å (33.155 Å), and no atom shifted by more than 0.003 Å within the cell.", "Formation energy: −2.254 eV per atom (−2.252).", "Volume: 38.20 Å³ per atom (38.11).", "Gap: 3.36 eV (3.36)."], "run_times": {"this_calculation": ["The learned potential PET-OMat, finite-difference Hessian to precondition DFT's relaxation, 2 runs (6 atoms): 6 to 7 s each on 4 vCPUs (AMD EPYC)."]}}], "notes_on_the_results": {"notes": ["Through its 4 S and 3 I, Ac shares edges with 9 Ac.", "The strongest bonds, judged by their lengths, form layers, and the shortest contact between those is I–I at 4.29 Å.", "The crystal lies 20 meV per atom above another structure of this formula, one built by analogy with a form of LaSI, in space group Pbca. That structure has a formation energy of −2.272 eV per atom and 34.3 Å³ per atom, and is listed with 24 atoms in its primitive cell. On its own mesh of k-points, that structure's gap is 3.2 eV in r²SCAN+rVV10.", "No moments survive from a start with parallel spins.", "The band gap is indirect, from Γ to a point near k = (0.33, 0.33, 0). The least direct gap lies at a point near k = (0.33, 0.33, 0). Here k is in the reciprocal axes of the conventional cell."]}, "run_times": {"relaxation_and_ground_state": ["The learned potential PET-MAD, first guess at the structure, which DFT may not use (6 atoms): 10 s on 4 vCPUs (AMD EPYC).", "Our DFT code, r²SCAN+rVV10 single point, 2 runs (6 atoms): 22 s (32 k-points) and 40 s (49 k-points, spin-polarised) on 4 vCPUs (AMD EPYC).", "Our DFT code, r²SCAN+rVV10 relaxation (6 atoms, 49 k-points, 10 steps): 2.0 min on 4 vCPUs (AMD EPYC).", "Our DFT code, r²SCAN+rVV10 relaxation (6 atoms, 242 k-points, 3 steps): 26 s on 16 vCPUs (AMD EPYC).", "Our DFT code, r²SCAN+rVV10 single point with band energies, 2 runs (6 atoms, 49 k-points): 23 s (bands at 15 k-points) and 33 s (bands at 57 k-points) on 4 vCPUs.", "Our DFT code, r²SCAN+rVV10+SOC single point with band energies (6 atoms, 32 k-points, bands at 11 k-points): 94 s on 4 vCPUs (AMD EPYC).", "Together these used 30 vCPU-minutes."]}}